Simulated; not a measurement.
{"formula": "Na3OCl", "space_group": "Pm-3m", "property": "point defect", "of": {"defect": "interstitial H"}, "method": {"name": "HSE06 supercell at one k-point, with the atoms held where r²SCAN left them after a search in PBEsol, and corrected for its size", "program": "VASP 6.6.1, with our DFT code for the band gap and the permittivities, and pydefect 0.10.1 for the correction", "known_error": "Hydrogen's levels were 0.09 eV from measured ones on average in eight semiconductors, though in wide gaps it came out deep where a shallow state is also seen."}, "notes": ["Charges from +1 to −1 were calculated, in a supercell of 50 atoms whose images lie 10.0 Å apart. There, at one mean-value k-point, away from Γ, VASP relaxed eleven defect structures with PBEsol, and then, with r²SCAN, the best at each charge that the defect held. A relaxation stops, often at its first step in the second functional, once it is predicted to gain under 4 meV more in the first or 8 meV in the second, and that gain is counted. One that runs out of steps may have up to 50 meV left. The size correction (after Kumagai and Oba) uses a static permittivity of 14.5.", "Only its likeliest places were calculated, so a lower one may have been missed. Only the nearest neighbours are listed, so longer bonds may be left out.", "The remaining notes are on the crystal's structure and ground state.", "The gap in r²SCAN is typically 20 to 30% too narrow, by our tests."], "caution": "Some of these results are doubtful; see the notes after them.", "structure": {"cell": {"a": 4.466}, "sites": [["Na", "3c", 0, 0.5, 0.5], ["O", "1b", 0.5, 0.5, 0.5], ["Cl", "1a", 0, 0, 0]], "relaxed_in": "r²SCAN", "starting_structure": "a measured one from the Crystallography Open Database"}, "values": {"host_band_gap_eV": 3.58, "stable_charges": [1, -1], "transition_levels": [{"charges": "+1/-1", "above_valence_band_eV": 3.25, "below_conduction_band_eV": 0.33}]}, "ground_state": {"method": "r²SCAN", "program": "our DFT code", "energy_above_hull_meV_per_atom": 7, "magnetic_order": "none"}, "notes_on_the_results": {"notes": ["VASP then ran HSE06 on three of the defect's structures and on the perfect cell, with the atoms held. Those are the states that were stable in r²SCAN or might become so, and the hybrid hasn't tested any other charge. The valence-band top is the perfect cell's highest level, moved by r²SCAN's step from its k-point to the true top, and the gap of 3.6 eV is HSE06's by our DFT code.", "As the Fermi level rises through the gap, the defect's charge goes from +1 to −1. (+1/−1) lies 3.25 eV above the valence-band top and 0.33 eV below the conduction-band bottom. It takes more than one electron at once (negative U), and there the charge 0 lies 0.30 eV higher by a hydrogen-like estimate.", "Counting from the valence-band top, the study from r²SCAN's energies, in the same gap, has (+1/−1) at 3.13 eV.", "At a charge of +1, it has 1 O at 0.95 Å. At a charge of −1, it has 4 Na at 2.14 Å.", "HSE06 often makes so wide a gap too narrow, by a few tenths of an eV or, in the widest, by over 2 eV, so levels may lie further from one edge or both than is given, and one just inside the true gap may be missed.", "Another form of this crystal is 3 meV per atom lower, so this one may be unstable to a distortion that this supercell can't hold."]}, "run_times": {"this_property": ["Our DFT code, r²SCAN single point, 2 runs (5 atoms): 3 s (500 k-points) and 4 s (5×5×5 k-mesh) on 4 vCPUs (Intel Xeon).", "Our DFT code, HSE06 single point with band energies (5 atoms, 5×5×5 k-mesh, bands at 2 k-points): 6 s on 16 vCPUs (AMD EPYC).", "Our DFT code, r²SCAN single point with band energies (5 atoms, 256 k-points, bands at 4 k-points): 5 s on 4 vCPUs (Intel Xeon).", "Our DFT code, r²SCAN DFPT Γ-point phonons, permittivity and Born charges with their ground state (5 atoms, 256 k-points, further k-points of its own for the field's response): 31 s on 4 vCPUs (AMD EPYC).", "pydefect, finite-size charge corrections, 13 runs: 2 to 4 s each on 4 vCPUs, summing to 32 s.", "Its runs, timed or not, include those on the perfect crystal, and the semilocal search for the defect's structures."]}}